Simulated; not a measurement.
{"material": "AlN with Be on 4.17% of the cation sites and Ge on 4.17% of the cation sites, stress-free", "series": ["AlN with 2 Be on cation sites and 2 X on cation sites, in a cell of 48 formula units, stress-free: the element X changes", "AlN with 2 X on cation sites and 2 Ge on cation sites, in a cell of 48 formula units, stress-free: the element X changes", "AlN with n Be on cation sites and n Ge on cation sites, in a cell of 48 formula units, stress-free: the number n changes"], "method": "Plane-wave PAW DFT in our DFT code, with static nuclei, in a neutral periodic cell of 48 formula units, Al44Be2Ge2N48. Structures were searched with the learned potential PET-MAD, which also proposed the steps, and relaxed on r²SCAN+rVV10's forces at the k-point (¼, ¼, ¼). Values in r²SCAN, PBEsol and LDA are each relaxed again in that functional, on its own lattice, and HSE06's are single points on the r²SCAN+rVV10 structures. Energies, gaps and charges are taken on four k-points that include Γ, after a search for lower electronic states, which also tries spin in the main method, and in the others if the gap is narrow. A gap is between the last filled and the first empty level there, a defect's included. The smooth cutoff is centred at 570 eV, or 510 eV in HSE06. The cell's size and c/a are free, and it keeps its hexagonal shape. The cations are in one fixed quasi-random arrangement. Coordinations are Hoppe's effective ones, with their weighted bond lengths. The dopants' and vacancies' sites aren't searched again in the reversed state, so it can differ in energy. Uniform reversal is a climbing elastic band on which the columns of atoms along c are held in step. The atoms are otherwise free. A barrier is its top over the starting state. That top wasn't tested for a second unstable direction, so a lower way may lie beside it. The polarisation is half the charge that a reversal moves along c, by Berry phases. Those phases, and the images' and the reversed state's energies, are at (¼, ¼, ¼). The steepest slope is the field along c at which the band's own path would run downhill throughout. Nothing is relaxed in a field, so it only estimates the intrinsic coercive field. Real films switch by nuclei and moving walls, at lower fields. The free path holds no atoms, and its barrier depends on the cell's size. It was searched with PET-MAD, on which its way between the saddles rests. The other methods have only the saddle that is highest in the main one.", "known_errors": ["The checks against measurements give mean differences, for r²SCAN+rVV10 unless another method is named. Our marks were set beforehand. A value's is in brackets, and changes between compositions or stresses have to be within 50% of their size, with 80% going the right way.", "The polarisation, against the remanent one of AlScN, AlBN, AlYN, AlGdN, GaScN and ZnMgO films: 7% off on 15 values (mark 10%); the changes are 37% off; 6 of 6 go the right way. This met our marks.", "The steepest slope of a uniform reversal's energy against its polarisation, in stress-free cells, against alloy films' coercive fields: 4.0 times as large on 9 values (mark 50%). This missed our marks. In clamped AlScN it's 6 times. Films switch by nuclei and moving walls.", "That slope's relative changes, against those of coercive fields: the changes are 39% off; 12 of 14 go the right way. This met our marks.", "Barriers have no measured values. Other dopants weren't checked, nor the effects of vacancies.", "VASP's r²SCAN+rVV10 differs by 1% on 6 barriers (of 228 meV per formula unit on average).", "In undoped crystals, on 24 barriers (of 409 meV per formula unit on average), the differences from the RPA are 3% for r²SCAN+rVV10, 4% for r²SCAN, 8% for PBEsol, 4% for LDA and 2% for HSE06.", "The free path is searched twice, the second time harder, and the lower sound one is kept. ", "Our DFT code warns that the Berry phases' mesh is coarse, but 2×2×4 k-points changed 7 polarisations by 0.2% at most.", "Another quasi-random arrangement of the dopants changed 12 uniform barriers by 4% on average, and 19 meV per formula unit at most."], "starting_state": {"r²SCAN+rVV10": {"a_A": 3.095, "c_A": 4.963, "c_over_a": 1.604, "mean_u": 0.3812, "least_and_most_buckling_of_a_column_A": [0.57, 0.64], "volume_per_cation_site_A3": 20.58, "by_element": {"Al": {"coordination": 4.0, "bond_A": 1.886, "bader_charge_e": 2.5}, "Be": {"coordination": 4.0, "bond_A": 1.825, "bader_charge_e": 1.73}, "Ge": {"coordination": 4.0, "bond_A": 1.871, "bader_charge_e": 2.07}, "N": {"coordination": 4.0, "bond_A": 1.884, "bader_charge_e": -2.45}}}, "gap_eV": {"r²SCAN+rVV10": 4.47, "HSE06": 5.27}}, "uniform_reversal": {"by the layered hexagonal structure": {"motion": "Each buckled layer flattens, and buckles the other way.", "barrier_meV_per_formula_unit": {"r²SCAN+rVV10": 247.2, "r²SCAN": 256.4, "PBEsol": 214.0, "LDA": 213.4, "HSE06": 245.1}, "polarisation_uC_per_cm2": {"r²SCAN+rVV10": 136.2, "r²SCAN": 136.0, "PBEsol": 135.1, "LDA": 137.3}, "steepest_slope_as_a_field_there_and_back_MV_per_cm": {"r²SCAN+rVV10": [32.0, 32.4], "r²SCAN": [32.7, 33.0], "PBEsol": [28.5, 28.9], "LDA": [28.7, 28.9]}, "reversed_state's_energy_meV_per_formula_unit": {"r²SCAN+rVV10": 0.5, "r²SCAN": 0.5, "PBEsol": 0.3, "LDA": 0.3}, "r²SCAN+rVV10": {"anions'_mean_travel_against_the_cations_A": 1.178, "effective_charge_of_an_anion_over_that_travel_e": -2.97, "images": {"charge_switched_uC_per_cm2": [0.0, 8.4, 21.5, 41.0, 69.4, 106.4, 154.0, 185.7, 213.4, 236.3, 252.6, 264.1, 272.5], "energy_meV_per_formula_unit": [0.0, 19.0, 71.5, 144.8, 213.3, 244.8, 247.5, 237.0, 196.2, 130.5, 66.1, 19.4, 0.5], "largest_force_left_eV_per_A": 0.08}}, "top": {"r²SCAN+rVV10": {"a_A": 3.264, "c_A": 4.197, "c_over_a": 1.286, "mean_u": 0.5145, "least_and_most_buckling_of_a_column_A": [-0.06, -0.06], "volume_per_cation_site_A3": 19.36, "by_element": {"Al": {"coordination": 4.5, "bond_A": 1.935, "bader_charge_e": 2.53}, "Be": {"coordination": 3.6, "bond_A": 1.837, "bader_charge_e": 1.75}, "Ge": {"coordination": 4.4, "bond_A": 1.906, "bader_charge_e": 2.17}, "N": {"coordination": 4.5, "bond_A": 1.93, "bader_charge_e": -2.48}}}, "gap_eV": {"r²SCAN+rVV10": 3.39, "HSE06": 4.19}}}}, "lowest_free_path_found": {"search": "PET-MAD relaxed 10 paths, towards 1 reversed state. The one that was kept, by its r²SCAN+rVV10 top, began as the route by the layered hexagonal structure, taken by single columns. It has 21 high summits in PET-MAD, of which r²SCAN+rVV10 refined 1.", "barrier_meV_per_formula_unit": {"r²SCAN+rVV10": 92.6, "r²SCAN": 89.0, "PBEsol": 89.9, "LDA": 93.4, "HSE06": 89.2}, "r²SCAN+rVV10": {"barrier_eV_per_cell": 4.44, "barrier_over_the_lowest_uniform_one": 0.37, "columns_at_the_top": {"under a fifth of the way": 7, "on their way": 1, "over four fifths of the way": 16}}, "top": {"r²SCAN+rVV10": {"a_A": 3.106, "c_A": 5.023, "c_over_a": 1.617, "mean_u": 0.5443, "least_and_most_buckling_of_a_column_A": [-0.65, 0.64], "volume_per_cation_site_A3": 20.98, "by_element": {"Al": {"coordination": 3.9, "bond_A": 1.882, "bader_charge_e": 2.5}, "Be": {"coordination": 4.0, "bond_A": 1.822, "bader_charge_e": 1.74}, "Ge": {"coordination": 4.0, "bond_A": 1.86, "bader_charge_e": 2.1}, "N": {"coordination": 3.9, "bond_A": 1.879, "bader_charge_e": -2.45}}}, "gap_eV": {"r²SCAN+rVV10": 4.23, "HSE06": 5.01}}}, "changes": {"from": "AlN, stress-free", "the barrier to uniform reversal by the layered hexagonal structure, in meV per formula unit": {"r²SCAN+rVV10": 21.0, "r²SCAN": 21.6, "PBEsol": 19.5, "LDA": 19.3, "HSE06": 21.5, "methods_agree_on_the_sign": "yes"}, "the barrier on the lowest free path found, in meV per formula unit": {"r²SCAN+rVV10": -2.4, "r²SCAN": -2.4, "PBEsol": -2.6, "LDA": -2.6, "HSE06": -2.8, "methods_agree_on_the_sign": "yes"}, "the polarisation that reverses by the layered hexagonal structure, in μC/cm²": {"r²SCAN+rVV10": 1.2, "r²SCAN": 1.3, "PBEsol": 1.3, "LDA": 1.3, "methods_agree_on_the_sign": "yes"}}, "r²SCAN+rVV10_structure_at_the_top_by_the_layered_hexagonal_structure": {"cell_A": [[9.792, 0.0, 0.0], [0.0, 11.306, 0.0], [0.0, 0.0, 8.395]], "fractional_positions": {"Al": "0.0012 0.9989 0.9664; 0.1684 0.2478 0.9661; 0.9999 0.1666 0.2172; 0.1665 0.4155 0.2117; 0.0033 0.9997 0.4671; 0.1695 0.2455 0.4674; 0.0001 0.1662 0.7162; 0.1683 0.4143 0.7221; 0.9994 0.5003 0.9648; 0.1661 0.7522 0.9656; 0.0016 0.6658 0.2174; 0.1694 0.9185 0.2215; 0.0001 0.5004 0.4684; 0.1677 0.7531 0.4676; 0.0016 0.6669 0.7158; 0.1718 0.9198 0.7117; 0.3337 0.0008 0.9731; 0.4983 0.2527 0.9612; 0.3351 0.1648 0.2212; 0.4992 0.4150 0.2182; 0.4974 0.2481 0.4716; 0.3350 0.1645 0.7127; 0.3377 0.4974 0.9598; 0.4998 0.7529 0.9605; 0.3322 0.6652 0.2116; 0.4983 0.9197 0.2226; 0.4987 0.7535 0.4732; 0.3339 0.6653 0.7219; 0.4955 0.9211 0.7108; 0.6650 0.0003 0.9656; 0.8330 0.2495 0.9665; 0.6650 0.1676 0.2167; 0.8339 0.4172 0.2168; 0.6636 0.0013 0.4678; 0.8332 0.2495 0.4668; 0.6646 0.1697 0.7166; 0.8320 0.4158 0.7165; 0.6628 0.4965 0.9551; 0.8340 0.7511 0.9608; 0.8321 0.9190 0.2181; 0.6643 0.4985 0.4785; 0.8336 0.7510 0.4729; 0.6646 0.6649 0.7158; 0.8326 0.9188 0.7152", "Be": "0.3328 0.0011 0.4599; 0.5002 0.4127 0.7154", "Ge": "0.3353 0.4984 0.4733; 0.6662 0.6653 0.2171", "N": "0.9995 0.9994 0.2255; 0.1667 0.2504 0.2252; 0.9997 0.1671 0.4733; 0.1693 0.4166 0.4768; 0.0007 0.9994 0.7225; 0.1667 0.2488 0.7229; 0.0001 0.1662 0.9747; 0.1676 0.4171 0.9711; 0.0008 0.4995 0.2247; 0.1679 0.7494 0.2251; 0.0004 0.6675 0.4732; 0.1739 0.9196 0.4720; 0.0005 0.5000 0.7230; 0.1678 0.7502 0.7227; 0.9996 0.6671 0.9746; 0.1649 0.9156 0.9758; 0.3336 0.9999 0.2121; 0.5005 0.2493 0.2274; 0.3334 0.1593 0.4728; 0.4976 0.4172 0.4621; 0.3339 0.0012 0.7360; 0.4990 0.2575 0.7203; 0.3345 0.1694 0.9754; 0.5004 0.4172 0.9851; 0.3307 0.5006 0.2266; 0.5015 0.7475 0.2265; 0.3337 0.6641 0.4762; 0.4931 0.9195 0.4708; 0.3400 0.4964 0.7210; 0.4999 0.7513 0.7217; 0.3342 0.6657 0.9715; 0.5024 0.9151 0.9772; 0.6668 0.0010 0.2256; 0.8327 0.2512 0.2232; 0.6670 0.1679 0.4753; 0.8333 0.4170 0.4747; 0.6652 0.0011 0.7223; 0.8340 0.2501 0.7247; 0.6654 0.1674 0.9725; 0.8320 0.4178 0.9731; 0.6682 0.5029 0.2283; 0.8304 0.7486 0.2251; 0.6657 0.6673 0.4746; 0.8330 0.9167 0.4739; 0.6599 0.4968 0.7199; 0.8324 0.7492 0.7229; 0.6661 0.6655 0.9730; 0.8327 0.9165 0.9739"}}, "run_times": ["one route's r²SCAN+rVV10 relaxations and elastic bands in our DFT code, with starts and steps from PET-MAD (96 atoms): 520 s on 8 vCPUs (AMD EPYC 9755).", "a search for paths with PET-MAD, and its r²SCAN+rVV10 saddles in our DFT code, 2 runs (96 atoms): 2,556 to 5,410 s each on 16 vCPUs (AMD EPYC 9755, Intel Xeon 6975P-C).", "r²SCAN+rVV10 single points in our DFT code, with a search for lower electronic states and Bader charges (96 atoms): 376 s on 8 vCPUs (AMD EPYC 9755).", "the phases, bands and saddle relaxed again in r²SCAN, in our DFT code, with steps from PET-MAD (96 atoms): 292 s on 8 vCPUs (AMD EPYC 9755).", "r²SCAN single points in our DFT code, with a search for lower electronic states (96 atoms): 103 s on 8 vCPUs (AMD EPYC 9755).", "the phases, bands and saddle relaxed again in PBEsol, in our DFT code, with steps from PET-MAD (96 atoms): 867 s on 8 vCPUs (AMD EPYC 9755).", "PBEsol single points in our DFT code, with a search for lower electronic states (96 atoms): 68 s on 8 vCPUs (AMD EPYC 9755).", "the phases, bands and saddle relaxed again in LDA, in our DFT code, with steps from PET-MAD (96 atoms): 343 s on 8 vCPUs (Intel Xeon 6975P-C).", "LDA single points in our DFT code, with a search for lower electronic states (96 atoms): 62 s on 8 vCPUs (AMD EPYC 9755).", "HSE06 single points in our DFT code, with a search for lower electronic states (96 atoms): 34 s on one H100.", "r²SCAN+rVV10 single points in our DFT code, with a search for lower electronic states and Berry phases (96 atoms): 171 s on 8 vCPUs (AMD EPYC 9755).", "r²SCAN single points in our DFT code, with a search for lower electronic states and Berry phases (96 atoms): 124 s on 8 vCPUs (AMD EPYC 9755).", "PBEsol single points in our DFT code, with a search for lower electronic states and Berry phases (96 atoms): 128 s on 8 vCPUs (AMD EPYC 9755).", "LDA single points in our DFT code, with a search for lower electronic states and Berry phases (96 atoms): 67 s on 8 vCPUs (AMD EPYC 9755)."]}